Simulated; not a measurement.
{"formula": "Rb2GeF4", "space_group": "Cmcm", "property": "effective masses", "method": {"name": "r²SCAN without spin–orbit coupling or phonons, as the bare bands' conductivity masses, averaged over each edge's carriers at 300 K", "program": "The DFT code and BoltzTraP2 26.3.1", "known_error": "In our tests against HSE06 with spin–orbit coupling, r²SCAN's mean masses were 8% off for the electrons of 12 semiconductors and 13% off for the holes of nine, which were mostly too light."}, "notes": ["A carrier's mass is the harmonic mean over directions.", "The distance to the next band is the least at one k-point, among the states within 0.1 eV of the edge.", "Coordinates of k are in the reciprocal axes of the conventional cell.", "The remaining notes are on the crystal's structure and ground state.", "The gap of a halide in r²SCAN is typically 25 to 35% too narrow, by our tests."], "caution": "The crystal's structure or ground state is in some doubt; see the notes after the results.", "structure": {"cell": {"a": 9.053, "b": 11.44, "c": 5.768}, "sites": [["Rb", "8g", 0.2398, 0.1452, 0.25], ["Ge", "4c", 0, 0.4098, 0.25], ["F", "8f", 0, 0.2933, 0.0263], ["F", "8g", 0.227, 0.3904, 0.25]], "relaxed_in": "r²SCAN", "starting_structure": "a calculated one from the Alexandria database"}, "values": {"electron_mass_mₑ": 1.1, "electron_masses_by_direction_mₑ": {"along c": 0.44, "along b": 5.0, "along a": 7.0}, "electron_density_of_states_mass_mₑ": 2.1, "effective_density_of_conduction_states_at_300_K_per_cm3": 7.5e+19, "conduction_bottom_at": "zone-boundary point k = (0, 1, 0)", "distance_to_the_next_conduction_band_eV": 1.03, "hole_mass_mₑ": 1.8, "hole_masses_by_direction_mₑ": {"along c": 0.66, "along b": 8.0, "along a": 14}, "hole_density_of_states_mass_mₑ": 3.3, "effective_density_of_valence_states_at_300_K_per_cm3": 1.5e+20, "valence_top_at": "Γ", "distance_to_the_next_valence_band_eV": 1.27}, "ground_state": {"method": "r²SCAN", "program": "dft", "energy_above_hull_meV_per_atom": 71, "magnetic_order": "none"}, "notes_on_the_results": {"notes": ["The remaining notes are on the crystal's structure and ground state.", "The crystal's relaxation moved far from the starting structure.", "The crystal's relaxation began in space group P2_1/m with 14 atoms in the primitive cell, and ended within 0.03 Å of the higher symmetry of space group Cmcm."]}, "run_times": {"this_property": ["r²SCAN single point with band energies, 5 runs (14 atoms, 36 k-points): from 9 s (bands at 265 k-points) to 21 s (bands at 320 k-points) on 16 vCPUs (Intel Xeon), summing to 76 s.", "BoltzTraP2, band interpolation and Boltzmann transport (14 atoms, 2 bands, 546 irreducible k-points): 4 s on 4 vCPUs (Intel Xeon).", "Together these used 21 vCPU-minutes."]}}